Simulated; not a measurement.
{"film": "amorphous InGaZnO₄ (cooled at 270 K/ps)", "defect": "an oxygen vacancy", "method": "Plane-wave PAW DFT in VASP 6.6.1, with the potentials In_d, Ga_d_GW, Zn, O and H, at 450 eV, in a periodic amorphous cell of about 72 metal atoms, made self-consistent at the one k-point (¼, ¼, ¼). Each run begins with a rough one in PBEsol, which in a charged cell gives a BRMIX warning, as it starts from neutral atoms. Every run is a single point at a structure that r²SCAN relaxed in our DFT code, in a cell that a learned potential had quenched. A defect's structure is a minimum from a search about one site. It needn't be the lowest there, nor its charge the stable one. The cell has one defect for about 100 O, and a uniform background cancels any charge. Its O are matched to the perfect film's by the least movement, which also names any vacant site, and a distance from the defect is from the nearest of that site and its H. The O K edge is the absorption of X-rays by one O's 1s electron, in the dipole approximation, as the mean of three polarisations. The cell is made self-consistent, without spin, with a whole 1s electron or half of one taken from that O and from the cell, in the meta-GGA r²SCAN or LAK. With that density held, the empty levels are found at four special k-points. A line's energy is its level, plus the cost in total energy of the whole hole in the same functional, plus one constant for each method, which puts crystalline ZnO's highest peak at 537.6 eV, the median of seven published spectra, which span 1.1 eV. Lines are Gaussians, 1 eV wide at half height, and there are no vibrations or excitations of a second electron. Everything is for 528 to 548 eV. The edge is where the cross-section first reaches 0.25 Mb, the mean energy is weighted by it, and a peak is a maximum that stands out by 3% of the highest. An initial-state shift is the depth of r²SCAN's 1s level with no hole, less the mean in the perfect cell. For that, the levels of the half of the atoms that lie furthest from the defect are aligned with the perfect cell's. The O is the hydroxyl's, or at a vacancy the one within 4 Å whose level the vacancy changes most, up or down. It's compared with the O at the same site of the perfect film. A film's spectrum would be the mean over all its O. In, Ga and Zn count as bonded to O within 2.65, 2.35 and 2.5 Å, and to H within 2.45, 2.2 and 2.25, and H to O within 1.3.", "film's_making": "The film is modelled by 8 cubic, periodic and stoichiometric cells of 168 atoms, with no surface and no hydrogen of their own. A learned potential cooled each from a melt, at 270 K/ps from 1,900 to 700 K, at no pressure. r²SCAN relaxed the cells to zero pressure, though a cube keeps a shear stress of about 1 GPa, and aged them: it put a vacancy (neutral, and +2) or a proton at each O, or a hydride beside each metal atom, relaxed, undid that and relaxed again, and kept any form that was over 0.04 eV lower with no O–O or metal–metal bond. A wider search can still find lower ones. A sputtered or ALD film isn't made so, and its structure may differ.", "known_errors": "At three sites in r²SCAN with a whole hole, a 3×3×3 mesh in place of the four k-points changed the cross-section by 1% on average, and moved the edge and peaks by at most 0.1 eV, though a faint peak can come or go. No larger cell was tried, and no second code has repeated a spectrum.", "lab_check": "Six measured peaks of crystalline β-Ga₂O₃, In₂O₃ and Mg(OH)₂ were compared with our nearest ones. On the scale that we had fixed beforehand, from the highest peaks of ZnO and MgO, r²SCAN's with a whole hole were 1.0 eV off on average, or 30% of the peaks' spacing, which misses our bar of 15%. That matched different peaks of MgO, so after seeing the spectra we set the scale here on ZnO alone. On it the miss is 0.5 eV (15%) with a whole hole in either functional, which is no fresh test. Half a hole does as well on the oxides, but gives no separate first peak in the hydroxide. The heights weren't checked, and we found no measured spectrum of a film like these or of a defect.", "series": "O K edges: oxygen vacancies in amorphous InGaZnO₄ (cooled at 270 K/ps)", "cell": {"name": "cell 7, site 145", "atoms_with_no_defect": "In24 Ga24 Zn24 O96", "side_Å": 12.9, "film's_density_g/cm³": 5.75}, "charge": "0", "metals_about_the_vacant_site_in_the_perfect_film": "In2GaZn", "atoms_within_4_Å_of_the_defect_or_described_below,_by_their_numbers_in_this_cell,_xyz_in_Å": "the vacant site: 0.00 0.00 0.00; Zn 63: 1.33 0.50 -1.13; In 6: 1.07 0.39 1.46; O 157: 0.48 -0.81 -2.31; O 98: -0.19 2.24 1.29; In 9: -1.97 1.89 -0.02; O 165: -0.28 2.37 -1.33; O 120: 1.43 -2.77 -0.17; O 109: -3.06 0.19 -0.59; O 124: -0.22 0.26 3.13; O 89: -1.35 -2.52 -1.34; Ga 26: 0.57 -2.70 -1.82; Ga 35: 0.40 3.46 0.08; O 138: 2.75 -1.10 1.90; In 10: -2.54 -1.07 -2.20; O 74: 3.29 -0.69 -1.12; Ga 31: 2.99 -1.91 0.25; O 95: -1.01 -2.54 2.63; O 113: -2.65 1.95 2.09; O 150: 2.46 1.56 2.64; O 103: 2.99 1.93 -1.71", "about_this_form": ["In r²SCAN this form's highest filled level lies 0.3 to 0.7 eV under the conduction edge. ", "The film doesn't go back once this defect is undone, so its changes include a lasting rearrangement."], "O": "atom 89", "is": "the most changed O within 4 Å", "neighbours_(and_how_many_O_each_metal_has)": "Ga at 1.99 Å (5 O), In at 2.06 Å (4 O), In at 2.07 Å (5 O)", "from_the_defect_Å": 3.16, "in_the_perfect_film": "Ga at 1.84 Å (4 O), In at 2.12 Å (4 O), In at 2.16 Å (5 O)", "moved_from_there_Å": 0.27, "initial-state_shift_in_r²SCAN_eV": 0.01, "of_which_the_change_from_the_perfect_film_eV": -0.46, "absorption_in_the_perfect_film": {"cross-section_in_Mb_at_every_0.5_eV_from_528_eV": {"r²SCAN, whole hole": "0.00 0.00 0.00 0.00 0.00 0.00 0.01 0.09 0.34 0.67 0.88 0.95 1.08 0.92 0.69 0.74 0.83 0.81 0.88 0.87 0.69 0.52 0.46 0.41 0.42 0.44 0.44 0.44 0.40 0.35 0.34 0.34 0.34 0.33 0.33 0.34 0.38 0.40 0.39 0.37 0.36", "r²SCAN, half a hole": "0.00 0.00 0.00 0.00 0.00 0.01 0.04 0.16 0.37 0.62 0.74 0.81 0.98 0.94 0.87 0.94 0.93 0.93 1.09 1.13 0.96 0.74 0.58 0.56 0.59 0.58 0.58 0.54 0.46 0.43 0.41 0.41 0.41 0.38 0.36 0.40 0.43 0.44 0.42 0.40 0.43", "LAK, whole hole": "0.00 0.00 0.00 0.00 0.00 0.00 0.02 0.11 0.37 0.71 0.90 0.97 1.07 0.87 0.70 0.77 0.81 0.76 0.79 0.79 0.63 0.49 0.44 0.39 0.41 0.45 0.45 0.43 0.39 0.34 0.33 0.33 0.33 0.33 0.32 0.33 0.38 0.40 0.38 0.35 0.36"}, "peaks_in_eV_(and_Mb)": {"r²SCAN, whole hole": "534.0 (1.08), 537.2 (0.90), 540.5 (0.44), 546.4 (0.40)", "r²SCAN, half a hole": "534.1 (0.99), 535.7 (0.96), 537.3 (1.14), 540.1 (0.59), 546.5 (0.44)", "LAK, whole hole": "534.0 (1.07), 535.9 (0.82), 537.3 (0.81), 540.6 (0.45), 546.4 (0.40)"}, "edge_eV": {"r²SCAN, whole hole": 531.87, "r²SCAN, half a hole": 531.74, "LAK, whole hole": 531.81}, "mean_energy_eV": {"r²SCAN, whole hole": 538.36, "r²SCAN, half a hole": 538.58, "LAK, whole hole": 538.3}}, "absorption_with_the_defect": {"cross-section_in_Mb_at_every_0.5_eV_from_528_eV": {"r²SCAN, whole hole": "0.00 0.00 0.00 0.00 0.00 0.04 0.14 0.34 0.67 0.96 0.93 0.85 0.76 0.65 0.69 0.70 0.61 0.57 0.53 0.48 0.48 0.50 0.55 0.60 0.62 0.59 0.54 0.46 0.38 0.34 0.32 0.30 0.31 0.31 0.33 0.38 0.43 0.45 0.49 0.52 0.54", "r²SCAN, half a hole": "0.00 0.00 0.00 0.00 0.02 0.07 0.18 0.35 0.65 0.92 1.00 0.95 0.80 0.82 0.89 0.81 0.76 0.73 0.63 0.58 0.57 0.58 0.66 0.72 0.77 0.76 0.67 0.56 0.48 0.41 0.37 0.36 0.35 0.34 0.37 0.41 0.45 0.49 0.53 0.57 0.60", "LAK, whole hole": "0.00 0.00 0.00 0.00 0.01 0.06 0.17 0.37 0.70 0.94 0.90 0.85 0.77 0.66 0.69 0.69 0.59 0.53 0.49 0.45 0.46 0.49 0.53 0.57 0.58 0.56 0.51 0.43 0.36 0.33 0.31 0.29 0.30 0.31 0.33 0.38 0.43 0.45 0.49 0.52 0.54"}, "peaks_in_eV_(and_Mb)": {"r²SCAN, whole hole": "532.7 (0.98), 535.3 (0.71), 539.8 (0.62)", "r²SCAN, half a hole": "533.1 (1.01), 534.9 (0.89), 540.2 (0.77)", "LAK, whole hole": "532.6 (0.95), 535.2 (0.71), 539.9 (0.58)"}, "edge_eV": {"r²SCAN, whole hole": 531.32, "r²SCAN, half a hole": 531.25, "LAK, whole hole": 531.23}, "mean_energy_eV": {"r²SCAN, whole hole": 538.51, "r²SCAN, half a hole": 538.56, "LAK, whole hole": 538.45}}, "change_from_the_perfect_film_eV": {"edge": {"r²SCAN, whole hole": -0.55, "r²SCAN, half a hole": -0.49, "LAK, whole hole": -0.58}, "mean energy": {"r²SCAN, whole hole": 0.14, "r²SCAN, half a hole": -0.03, "LAK, whole hole": 0.15}}, "run_times": ["r²SCAN ground state, with core levels and field gradients, in VASP, 2 runs (167 to 168 atoms): 515 to 680 s each on 16 vCPUs (AMD EPYC).", "r²SCAN single point with a core hole, and its absorption at that density, in VASP, 2 runs (167 to 168 atoms): 2,073 to 3,013 s each on 16 vCPUs (AMD EPYC).", "r²SCAN single point with half a core hole, and its absorption at that density, in VASP, 2 runs (167 to 168 atoms): 1,791 to 2,347 s each on 16 vCPUs (AMD EPYC, Intel Xeon).", "LAK single point with a core hole, and its absorption at that density, in VASP, 2 runs (167 to 168 atoms): 2,205 to 2,414 s each on 16 vCPUs (AMD EPYC).", "LAK ground state, with core levels and field gradients, in VASP, 2 runs (167 to 168 atoms): 862 to 944 s each on 16 vCPUs (AMD EPYC)."]}